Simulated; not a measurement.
{"formula": "La2In2Sn", "space_group": "C2/m", "property": "orbital make-up of the electronic states", "method": {"name": "r²SCAN, with Löwdin's projections of the states", "program": "our DFT code", "known_error": "In our tests on 61 crystals, our DFT code and VASP agreed within 0.05 eV on a centre and 1 point on a share nine times in ten, but another choice of orbitals often changes a share by 10 to 60% of itself, and typically moves a centre by 0.1 eV, or by 0.3 for an early metal's d and 0.7 for a metal's p."}, "notes": ["Our DFT code projects the states on free atoms' orbitals, made orthogonal by Löwdin's method, and our own script averages over energy, so counts and shares are approximate.", "A shell's centre is the mean energy of the middle 80% of its filled states, over all its element's atoms, and its marks are the means around their 10% and 90% points. Its count includes its share of the bonds, so a formally empty shell has one too.", "Energies are from the Fermi level, and states are counted down to −12 eV, or −17 for La 5d, In 5s, In 5p, Sn 5s and Sn 5p. A shell may have gaps between its marks, so its centre is a mean and needn't be a level. Weight in a distant band can pull a mark far out, and the centre too.", "Densities of states are of both spins, and are converged to about 5%, except beside narrow peaks and in dips. Those at the Fermi level are averaged over about 0.1 eV, so beside a steep edge they take in its tail.", "The rest of the states lies in shells that aren't named, such as most elements' outer s, or in no orbital, as between the atoms. Most metals' empty p shells aren't projected on, so their neighbours' counts and shares take in part of that weight.", "The d shell of La is wide enough to take in part of the neighbours' states, so its weight in the filled states and at the Fermi level can be too high.", "The f shell of La is empty in the free atom, so its count is mixed in from other states, and its weight in the filled states and at the Fermi level depends much on the projection.", "These states are calculated without spin–orbit coupling, which would split In 5p and Sn 5p."], "structure": {"cell": {"a": 12.212, "b": 4.824, "c": 12.18, "beta": 120.63}, "sites": [["La", "4i", 0.0591, 0, 0.3454], ["La", "4i", 0.1846, 0, 0.0828], ["In", "4i", 0.3664, 0, 0.4443], ["In", "4i", 0.4887, 0, 0.1181], ["Sn", "4i", 0.2358, 0, 0.7062]], "relaxed_in": "r²SCAN", "starting_structure": "a calculated one from the Alexandria database"}, "values": {"filled_shells": {"La 5d": {"electrons_per_atom": 2.1, "centre_eV": -1.79, "lower_mark_eV": -5.8, "upper_mark_eV": -0.4}, "La 4f": {"electrons_per_atom": 0.1, "centre_eV": -1.28, "lower_mark_eV": -3.9, "upper_mark_eV": -0.3}, "In 5s": {"electrons_per_atom": 1.1, "centre_eV": -5.59, "lower_mark_eV": -8.1, "upper_mark_eV": -2.7}, "In 5p": {"electrons_per_atom": 2.1, "centre_eV": -2.07, "lower_mark_eV": -6.2, "upper_mark_eV": -0.6}, "Sn 5s": {"electrons_per_atom": 1.3, "centre_eV": -7.69, "lower_mark_eV": -8.8, "upper_mark_eV": -4.2}, "Sn 5p": {"electrons_per_atom": 2.7, "centre_eV": -2.57, "lower_mark_eV": -5.7, "upper_mark_eV": -1.1}}, "states_at_the_fermi_level_per_eV_per_atom": 0.17, "mean_states_per_eV_per_atom_in_ranges_from_the_fermi_level": {"−1.5 to 0 eV": 0.66, "−0.3 to 0 eV": 0.31, "0 to 0.3 eV": 0.54, "0 to 1.5 eV": 0.95}, "shares_at_the_fermi_level_percent": {"La 5d": 62, "In 5p": 19, "Sn 5p": 7, "La 4f": 6, "In 5s": 2, "Sn 5s": 1, "the rest": 4}, "states_at_the_fermi_level_per_eV_per_atom_of_its_element": {"La 5d": 0.26, "La 4f": 0.027, "In 5s": 0.006, "In 5p": 0.078, "Sn 5s": 0.006, "Sn 5p": 0.055}}, "ground_state": {"method": "r²SCAN", "program": "our DFT code", "energy_above_hull_meV_per_atom": 77, "magnetic_order": "none"}, "notes_on_the_results": {"notes": ["Within 1.5 eV of the Fermi level the density of states, per eV and atom and averaged over about 0.1 eV, is highest (2.82) at the upper end of that range. Within 1.5 eV of the Fermi level it is lowest (0.16) at −0.05 eV."]}, "run_times": {"this_property": ["Our DFT code, r²SCAN single point with density of states (10 atoms, 8×8×8 k-mesh, 15×15×15 k-mesh for the density of states): 3.5 min on 16 vCPUs (Intel Xeon)."]}}